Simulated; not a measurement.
{"formula": "Y3MgRhIr2Sn2", "space_group": "Amm2", "property": "Mössbauer parameters", "of": {"nucleus": "193Ir"}, "method": {"name": "r²SCAN", "program": "dft", "known_error": "These runs use's own PAW data, which differ from the ground state's."}, "notes": ["Spin–orbit coupling is left out, which can move the gradients at and beside Ir and Sn. In our tests it moved some heavy elements' by next to nothing, and Bi's in Bi₂Se₃ by over half.", "Where the asymmetry is near 1, the signs and Vzz's axis say little."], "structure": {"cell": {"a": 4.003, "b": 12.688, "c": 7.426}, "sites": [["Y", "2a", 0, 0, 0], ["Y", "4d", 0, 0.2085, 0.3926], ["Mg", "2b", 0.5, 0, 0.3487], ["Rh", "2a", 0, 0, 0.6059], ["Ir", "4e", 0.5, 0.1622, 0.0933], ["Sn", "4e", 0.5, 0.1286, 0.7162]], "relaxed_in": "r²SCAN", "starting_structure": "a calculated one from the Open Quantum Materials Database"}, "values": {"sites": {"Ir": {"isomer_shift_mm_per_s": 1.31, "quadrupole_splitting_mm_per_s": 5.12, "Vzz_1e21_V_per_m2": 30.0, "asymmetry": 0.82, "Vzz_axis": "along a"}}}, "ground_state": {"method": "r²SCAN", "program": "dft", "energy_above_hull_meV_per_atom": 25, "magnetic_order": "none"}, "notes_on_the_results": {"notes": ["The parameters are for atoms at rest. Velocities are for the γ ray of 73 keV. The splitting has the sign of eQVzz, for the ground level's tabulated quadrupole moment Q of +751 mb (Stone, IAEA, INDC(NDS)-0833, 2021).", "By Löwdin's projections in the DFT code, Ir's d orbitals hold 8.28 electrons, and dxy + dx²−y² − (dxz + dyz)/2 − dz² is −0.01, with z along the axis of Vzz. These counts move charge from anions to cations, so they compare only between sites with like neighbours, and to about 0.03 electron. A positive imbalance makes Vzz more positive, but uneven p orbitals, which aren't counted, often outweigh it.", "The isomer shift is against Ir metal, from the density at the nucleus by a straight line that is fitted to the measured shifts of 7 sites. So few sites make the known error itself unsure, and five of them are complex ions, which we calculated in salts of our own choice."]}, "run_times": {"this_property": ["r²SCAN single point with electric field gradients (9 atoms, 2,112 k-points): 5.7 min on 4 vCPUs (Intel Xeon).", "r²SCAN single point with electric field gradients on a coarser k-mesh as a check (9 atoms, 960 k-points): 2.2 min on 4 vCPUs (Intel Xeon).", "r²SCAN single point (9 atoms, 480 k-points): 52 s on 4 vCPUs (AMD EPYC).", "Together these used 35 vCPU-minutes."]}}